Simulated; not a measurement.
{"formula": "CsGeH3", "space_group": "Pnma", "property": "spin–orbit splittings at the band edges", "method": {"name": "r²SCAN with spin–orbit coupling", "program": "dft", "known_error": "In our tests on 11 semiconductors with no atom heavier than tellurium, r²SCAN's split-off energies were typically 5% under the measured ones (in Carrier and Wei, arXiv:cond-mat/0403409), while its gaps are usually too narrow, and its spin splittings have had only one test against measurement (Sakano et al., arXiv:1205.3005)."}, "notes": ["The bands, and so the gap, were made self-consistent with spin–orbit coupling, with no atom moved.", "The crystal has an inversion, which with time reversal keeps every level twofold, so no band's spins are split.", "The remaining notes are on the crystal's structure and ground state.", "The gap in r²SCAN is typically 20 to 30% too narrow, by our tests."], "structure": {"cell": {"a": 9.658, "b": 5.963, "c": 7.529}, "sites": [["Cs", "4c", 0.1934, 0.25, 0.1575], ["Ge", "4c", 0.0459, 0.25, 0.6547], ["H", "4c", 0.3828, 0.25, 0.8112], ["H", "8d", 0.0696, 0.0574, 0.8002]], "relaxed_in": "r²SCAN", "starting_structure": "a guess, made by putting other elements into another crystal's structure, and relaxing or resizing it with learned potentials"}, "values": {"r²SCAN_gap_without_the_coupling_eV": 2.97, "r²SCAN_gap_with_the_coupling_eV": 2.97, "valence_top_at": "Γ", "conduction_bottom_at": "Γ", "valence_spin_splitting_meV": 0, "valence_spin_splitting_coefficient_α_eV_Å": 0, "conduction_spin_splitting_meV": 0, "conduction_spin_splitting_coefficient_α_eV_Å": 0}, "ground_state": {"method": "r²SCAN", "program": "dft", "energy_above_hull_meV_per_atom": 0, "magnetic_order": "none"}, "notes_on_the_results": {"notes": ["Without the coupling, neither edge is a threefold level that lies clear of the other bands, so no split-off energy is given."]}, "run_times": {"this_property": ["r²SCAN+SOC single point with band energies (20 atoms, 24 k-points, with a search for the band edges over many further k-points): 20 s on 16 vCPUs (Intel Xeon)."]}}